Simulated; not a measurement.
{"formula": "LuTaO4", "space_group": "I4_1/a", "property": "point defect", "of": {"defect": "interstitial Ta"}, "method": {"name": "DD-RSH-CAM supercell at one k-point, with the atoms held where r²SCAN left them after a search in PBEsol, and corrected for its size", "program": "VASP 6.6.1, with our DFT code for the band gap and the permittivities, and pydefect 0.10.1 for the correction"}, "notes": ["Charges from +5 to −1 were calculated, in a supercell of 60 atoms whose images lie 9.7 Å apart. There, at one mean-value k-point, away from Γ, VASP relaxed 18 defect structures with PBEsol, and then, with r²SCAN, the best at each charge that the defect held. A relaxation stops, often at its first step in the second functional, once it is predicted to gain under 4 meV more in the first or 8 meV in the second, and that gain is counted. One that runs out of steps may have up to 50 meV left. The size correction (after Kumagai and Oba) uses a static permittivity of 16 to 25 by axis.", "Each charge's spin was chosen at a k-point that splits degenerate levels, and in PBEsol unless another came close there, so a higher one may be the true one. Only its likeliest places were calculated, so a lower one may have been missed. Only the nearest neighbours are listed, so longer bonds may be left out.", "The remaining notes are on the crystal's structure and ground state.", "In a wide-gap oxide of Ti, V, Nb, Ta, Mo or W, the gap in r²SCAN is typically 0 to 15% below the measured edge of absorption, by our tests."], "caution": "Some of these results are doubtful; see the notes after them.", "values": {"host_band_gap_eV": 7.23, "stable_charges": [5, 3, 1, 0, -1], "further_charges_may_be_stable": true, "transition_levels": [{"charges": "+5/+3", "above_valence_band_eV": 4.25, "below_conduction_band_eV": 2.99}, {"charges": "+3/+1", "above_valence_band_eV": 4.73, "below_conduction_band_eV": 2.5}, {"charges": "+1/0", "above_valence_band_eV": 5.67, "below_conduction_band_eV": 1.56}, {"charges": "0/-1", "above_valence_band_eV": 5.75, "below_conduction_band_eV": 1.48}]}, "structure": {"origin_choice": 2, "cell": {"a": 5.134, "c": 10.794}, "sites": [["Lu", "4a", 0, 0.25, 0.125], ["Ta", "4b", 0, 0.25, 0.625], ["O", "16f", 0.1848, 0.0007, 0.2834]], "relaxed_in": "r²SCAN", "starting_structure": "a guess, made by putting other elements into another crystal's structure, and relaxing or resizing it with learned potentials"}, "ground_state": {"method": "r²SCAN", "program": "our DFT code", "energy_above_hull_meV_per_atom": 14, "magnetic_order": "none"}, "notes_on_the_results": {"notes": ["From another starting structure this defect rearranged the whole cell, so a lower form exists, its energies are upper limits, and its levels may be wrong.", "VASP then ran DD-RSH-CAM on seven of the defect's structures and on the perfect cell, with the atoms held. Those are the states that were stable in r²SCAN or might become so, with any other spin that lay lowest in PBEsol but that neither of the two could hold, and the hybrid hasn't tested any other charge. The valence-band top is the perfect cell's highest level, moved by r²SCAN's step from its k-point to the true top, and the gap of 7.2 eV is DD-RSH-CAM's by our DFT code. These values leave out spin–orbit coupling, which narrows the ground state's gap by 0.05 eV. DD-RSH-CAM's share of exact exchange falls from 100% at short range to 23% at long range, which is the inverse of the crystal's electronic permittivity, and is half way between at 0.3 Å. Where a band edge is made of d levels whose shell isn't full, DD-RSH-CAM's gap can be far too wide: by 1 to 3 eV in the monoxides from MnO to NiO (Liu et al., 2020, J. Phys.: Condens. Matter 32, 015502). In our tests it is 0.7 eV too wide in TiO₂, whose shell is empty, and in LiCoO₂, whose cobalt has no moment, it is 6.5 eV where HSE06 gives 4.2.", "As the Fermi level rises through the gap, the defect's charge goes from +5 to +3, then +1, then 0, then −1. (+5/+3) lies 4.25 eV above the valence-band top and 2.99 eV below the conduction-band bottom. It takes more than one electron at once (negative U), and there the charge +4 lies 0.32 eV higher. (+3/+1) lies 4.73 eV above the valence-band top and 2.50 eV below the conduction-band bottom. It takes more than one electron at once, but there the charge +2 lies 0.03 eV higher, so near that a negative U isn't shown. (+1/0) lies 5.67 eV above the valence-band top and 1.56 eV below the conduction-band bottom. (0/−1) lies 5.75 eV above the valence-band top and 1.48 eV below the conduction-band bottom.", "Counting from the valence-band top, the study from r²SCAN's energies, in HSE06's gap of 6.0 eV, has (+5/+3) at 3.60 eV; (+3/+1) at 3.90 eV; (+1/0) at 4.76 eV; (0/−1) at 4.93 eV. That puts (+5/+3) 2.41 eV, (+3/+1) 2.11 eV, (+1/0) 1.25 eV and (0/−1) 1.08 eV below HSE06's conduction-band bottom.", "At a charge of +3, it has 6 O at 2.00 to 2.09 Å. At a charge of +1, it has 6 O at 2.03 to 2.22 Å. At a charge of +5, it has 6 O at 1.86 to 2.09 Å, and one Ta atom has moved 1.4 Å away from it. At a charge of 0, with one unpaired electron and 85% of the atoms' spin on three Ta, it has 6 O at 2.12 to 2.20 Å and 1 Ta at 2.54 Å. At a charge of −1, it has 6 O at 2.13 to 2.25 Å and 1 Ta at 2.53 Å.", "At a charge of +4, DD-RSH-CAM leaves a force of 0.8 eV/Å, net of any in the perfect cell, on an atom of a localised state that misses being stable by 0.32 eV, so that state might gain up to some tenths of an eV by relaxing.", "At a charge of +5 and +4 at least one starting structure didn't settle, or rearranged the whole cell, and is left out. Where Ta has a partly filled d or f shell, its levels are less sure, since its structures and spins come from semilocal functionals, and a hybrid too can misplace such a shell. At a charge of +5 the correction for the cell's size is 2.7 eV. It takes the charge as a point, and hasn't been tested here at so high a charge, so what rests on that state is less sure than usual.", "The charge 0 is stable by only 0.04 eV, which is within this method's error, so it may not be stable at all.", "The remaining notes are on the crystal's structure and ground state.", "The crystal lies 14 meV per atom above another structure of this formula, one from the Materials Project in space group P2/c."], "on_the_method": {"known_error": "This sort of defect wasn't checked systematically, but donors' levels deeper than 0.1 eV were 0.4 eV from measured ones on average, and anion vacancies' 0.2 eV."}}, "run_times": {"this_property": ["Our DFT code, r²SCAN DFPT permittivity and Born charges with their ground state (12 atoms, 75 k-points, further k-points of its own for the field's response): 7 s on 16 vCPUs (AMD EPYC).", "Our DFT code, RPA@r²SCAN dielectric matrix at one q-point with its ground state (12 atoms, 9 k-points, 1,277 empty bands, 150 eV screening cutoff): 27 s on 16 vCPUs (Intel Xeon).", "Our DFT code, DD-RSH-CAM single point (12 atoms, 32 k-points): 13 s on 16 vCPUs (AMD EPYC).", "Our DFT code, DD-RSH-CAM's screened stand-in single point with band energies (12 atoms, 32 k-points, bands at 2 k-points): 28 s on 16 vCPUs (Intel Xeon).", "Our DFT code, r²SCAN single point (12 atoms, 75 k-points): 9 s on 4 vCPUs (Intel Xeon).", "Our DFT code, HSE06 single point with band energies (12 atoms, 32 k-points, bands at 2 k-points): 15 s on 16 vCPUs (AMD EPYC).", "Our DFT code, r²SCAN single point with band energies (12 atoms, 128 k-points, bands at 4 k-points): 12 s on 4 vCPUs (Intel Xeon).", "Our DFT code, r²SCAN DFPT Γ-point phonons, permittivity and Born charges with their ground state (12 atoms, 75 k-points, further k-points of its own for the field's response): 17 s on 16 vCPUs (AMD EPYC).", "pydefect, finite-size charge corrections, 28 runs: 2 to 3 s each on 4 vCPUs, summing to 66 s.", "Its runs, timed or not, include those on the perfect crystal, and the semilocal search for the defect's structures."]}}